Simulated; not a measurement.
{"material": "amorphous Hf₄₀Zr₃₆Al₂₄ oxide", "family": "amorphous high-κ oxides", "design": {"base": "Al", "second": "Zr", "second_percent": 36, "third": "Hf", "third_percent": 40, "fourth": null, "fourth_percent": 0, "nitrogen": 0}, "nominal_atomic_percent": {"Al": 8.33, "Hf": 13.89, "O": 65.28, "Zr": 12.5}, "method": "One cell of this glass, which learned potentials quenched from the melt and DFT then relaxed. One cell's values scatter about the glass's. Springs kept the hot anions from pairing. So fast a quench leaves more disorder than a real glass has, and the composition may really crystallise or unmix. VASP then calculated the cells in r²SCAN+rVV10 at one k-point, without spin. A cell counts as relaxed if no force is over 0.15 eV/Å. A learned potential proposes how the ions follow a strain or a field, and directions in which it slides are pinned. That can leave one cell's modulus a fifth too high. The moduli are Voigt's averages, an upper bound. Neighbours are counted within 1.32 times the cation's usual distance to its three nearest anions, and their means are over the cations. The mean bond length averages each kind of bond's median. The formation energy is from the elements' crystals and molecules, whose runs had their own cutoff and k-meshes, with no correction. The electrons' responses are plain r²SCAN's. The spectrum is of independent electrons on a finer mesh, with the empty bands raised by HSE06's shift. Tauc's line is fitted where α is 30,000 to 200,000 per cm, and no gap is given where it ends well below the cells' lowest transitions. The index is at 633 nm, from ε∞ in a finite field, with that spectrum's dispersion.", "check_against_measurements": {"summary": "Against measurements on dense films and bulk glasses of oxides and oxynitrides, this method's mean error, and its root-mean-square error in a change, were: density 1% low and 5% (45 cases); Young's modulus 18% low and 21% (29 cases); index 1% high and 3% (34 cases); dielectric constant κ 3% low and 37% (76 cases); Tauc gap 13% low and 23% (31 cases, and 1 with no value). Over amorphous materials of all sorts, they were 1% high and 2% for 50 bond lengths, and 1% high and 13% for 53 coordination numbers. No formation energy or thermal conductivity was compared.", "properties": {"density": {"bar": "met", "least_change_taken_as_resolved": "12%"}, "Young's modulus": {"bar": "missed, with an error in a change of 21% (23% among films), against a bar of 11% and 64% for predicting no change", "least_change_taken_as_resolved": "26%"}, "refractive index": {"bar": "missed, with an error in a change of 4.1% among films, against a bar of 3.5% and 19% for predicting no change", "least_change_taken_as_resolved": "7%"}, "dielectric constant κ": {"bar": "missed, with an error in a change of 37% (45% among films), against a bar of 15% and 90% for predicting no change", "least_change_taken_as_resolved": "57%"}, "Tauc gap": {"bar": "missed, with an error in a change of 23%, against a bar of 9% and 39% for predicting no change", "least_change_taken_as_resolved": "26%"}, "mean bond length": {"bar": "missed, with an error in a change of 2.7% among films, against a bar of 2% and 22% for predicting no change", "least_change_taken_as_resolved": "4%"}, "mean coordination number": {"bar": "missed, with an error in a change of 13% (15% among films), against a bar of 10% and 69% for predicting no change", "least_change_taken_as_resolved": "17%"}}}, "known_limit": "In the comparison with measurements, five of nine films with much La or Zr had a calculated κ of 1.6 to 1.8 times the measured one, though two of LaLuO₃ had a third too little. So a rise in κ that comes from adding either may not be real.", "atoms_in_the_cell": {"Al": 8, "Hf": 14, "O": 66, "Zr": 13}, "density_g_per_cm3": 6.967, "youngs_modulus_gpa": 165.058, "mean_coordination": 6.257, "mean_bond_length_angstrom": 2.078, "formation_energy_ev_per_atom": -3.61, "static_dielectric_constant": 18.134, "refractive_index": 2.082, "tauc_gap_ev": 5.196, "bulk_modulus_gpa": 124.753, "shear_modulus_gpa": 64.501, "electronic_dielectric_constant": 4.208, "hse06_gap_between_levels_at_gamma_ev": 5.134, "failures": [], "structure_from_the_learned_potential": {"cubic_cell_side_angstrom": 10.593, "positions_angstrom": {"Al": [[3.665, 5.377, 2.447], [8.157, 8.544, 3.232], [9.911, 3.547, 7.852], [5.802, 6.785, 0.735], [9.954, 0.667, 3.466], [7.452, 5.293, 8.845], [8.934, 3.658, 4.05], [10.402, 4.772, 10.329]], "Hf": [[4.273, 5.672, 7.163], [10.517, 0.926, 9.572], [2.587, 6.549, 10.11], [6.356, 4.095, 1.341], [8.897, 2.43, 1.152], [1.883, 8.703, 7.653], [7.865, 9.518, 0.444], [1.13, 1.379, 6.753], [9.618, 7.327, 8.47], [4.635, 9.155, 9.488], [6.772, 3.547, 6.364], [1.639, 9.216, 1.395], [6.821, 0.635, 3.483], [1.235, 3.109, 2.059]], "O": [[1.556, 4.836, 10.42], [1.417, 6.879, 4.431], [2.038, 4.873, 2.746], [5.208, 4.659, 5.483], [2.944, 0.195, 1.738], [3.434, 9.942, 7.999], [6.5, 5.536, 10.369], [1.643, 1.918, 8.728], [6.149, 8.355, 0.096], [0.72, 10.149, 3.16], [9.663, 7.598, 3.774], [6.624, 10.474, 5.551], [0.432, 9.965, 0.072], [4.521, 1.921, 8.351], [8.781, 8.813, 9.453], [5.372, 0.344, 10.493], [3.074, 8.638, 0.038], [7.99, 3.778, 2.489], [4.715, 1.011, 3.468], [6.419, 6.067, 2.262], [2.899, 8.772, 3.163], [2.955, 1.383, 5.828], [10.242, 4.506, 1.519], [4.224, 6.408, 3.727], [10.024, 3.206, 9.618], [7.661, 4.716, 4.921], [2.348, 2.216, 3.513], [0.011, 5.281, 7.789], [8.615, 0.725, 2.198], [8.072, 2.18, 4.922], [1.282, 7.176, 1.338], [8.799, 9.212, 6.629], [9.098, 5.842, 9.762], [7.673, 6.852, 7.761], [5.93, 4.69, 7.904], [0.643, 10.255, 7.917], [8.247, 4.075, 7.687], [8.757, 10.017, 4.186], [0.478, 3.254, 6.453], [7.235, 7.759, 4.588], [7.538, 3.296, 10.431], [10.437, 0.616, 5.344], [6.715, 9.533, 2.553], [1.08, 7.513, 9.093], [6.419, 1.934, 1.857], [10.138, 2.46, 3.231], [6.97, 1.643, 7.511], [5.024, 3.057, 10.576], [1.788, 9.368, 5.623], [4.643, 3.872, 2.731], [8.774, 8.304, 1.596], [5.974, 9.612, 7.917], [8.38, 0.88, 10.201], [0.106, 7.555, 6.666], [9.666, 1.617, 7.695], [0.214, 1.799, 0.862], [2.76, 2.652, 0.785], [2.825, 4.446, 5.96], [4.203, 9.679, 5.273], [3.258, 4.933, 8.727], [10.276, 4.864, 4.407], [2.636, 6.939, 6.664], [5.243, 7.173, 6.029], [4.168, 7.263, 8.779], [5.334, 2.228, 5.642], [4.111, 6.131, 0.922]], "Zr": [[0.945, 5.399, 6.017], [6.223, 6.059, 4.301], [3.8, 3.132, 4.726], [10.438, 8.868, 5.136], [6.398, 1.848, 9.485], [6.905, 8.372, 6.6], [3.152, 3.088, 9.432], [4.875, 0.486, 6.709], [3.328, 7.831, 4.871], [8.479, 0.644, 6.308], [4.38, 1.543, 1.472], [0.293, 6.211, 2.852], [2.84, 0.077, 3.921]]}}, "structure_relaxed_by_dft": {"cubic_cell_side_angstrom": 10.571, "positions_angstrom": {"Al": [[3.646, 5.384, 2.453], [8.127, 8.525, 3.219], [9.896, 3.525, 7.84], [5.794, 6.797, 0.749], [9.939, 0.663, 3.448], [7.435, 5.269, 8.842], [8.922, 3.65, 4.037], [10.39, 4.768, 10.292]], "Hf": [[4.263, 5.648, 7.152], [10.484, 0.916, 9.552], [2.584, 6.527, 10.09], [6.334, 4.101, 1.336], [8.881, 2.451, 1.135], [1.875, 8.679, 7.653], [7.845, 9.539, 0.472], [1.133, 1.373, 6.742], [9.58, 7.332, 8.473], [4.63, 9.136, 9.465], [6.761, 3.531, 6.356], [1.629, 9.187, 1.389], [6.813, 0.649, 3.487], [1.24, 3.104, 2.035]], "O": [[1.573, 4.782, 10.434], [1.386, 6.896, 4.43], [2.032, 4.859, 2.768], [5.202, 4.64, 5.485], [2.947, 0.169, 1.721], [3.42, 9.928, 7.976], [6.471, 5.548, 10.348], [1.633, 1.919, 8.706], [6.135, 8.36, 0.101], [0.722, 10.116, 3.148], [9.613, 7.566, 3.771], [6.621, 10.447, 5.534], [0.392, 9.931, 0.089], [4.51, 1.929, 8.323], [8.726, 8.83, 9.424], [5.377, 0.346, 10.456], [3.044, 8.629, 0.009], [7.972, 3.784, 2.487], [4.714, 1.014, 3.442], [6.411, 6.07, 2.266], [2.889, 8.736, 3.15], [2.952, 1.387, 5.809], [10.214, 4.494, 1.506], [4.215, 6.391, 3.742], [9.991, 3.191, 9.613], [7.659, 4.698, 4.922], [2.347, 2.198, 3.49], [0.035, 5.25, 7.815], [8.608, 0.715, 2.174], [8.064, 2.161, 4.888], [1.277, 7.143, 1.336], [8.79, 9.177, 6.606], [9.072, 5.837, 9.755], [7.655, 6.824, 7.743], [5.911, 4.647, 7.911], [0.634, 10.231, 7.908], [8.236, 4.058, 7.676], [8.739, 9.995, 4.167], [0.475, 3.245, 6.432], [7.197, 7.754, 4.566], [7.52, 3.326, 10.394], [10.426, 0.607, 5.323], [6.699, 9.53, 2.534], [1.061, 7.484, 9.091], [6.429, 1.942, 1.841], [10.123, 2.455, 3.212], [6.96, 1.633, 7.479], [5.012, 3.058, 10.556], [1.792, 9.344, 5.629], [4.638, 3.889, 2.728], [8.754, 8.282, 1.583], [5.954, 9.595, 7.894], [8.355, 0.905, 10.169], [0.105, 7.53, 6.674], [9.657, 1.617, 7.673], [0.223, 1.785, 0.857], [2.762, 2.606, 0.784], [2.82, 4.435, 5.956], [4.209, 9.662, 5.246], [3.234, 4.938, 8.715], [10.257, 4.85, 4.4], [2.631, 6.921, 6.659], [5.24, 7.148, 6.036], [4.16, 7.249, 8.764], [5.341, 2.212, 5.591], [4.098, 6.15, 0.939]], "Zr": [[0.944, 5.398, 6.026], [6.212, 6.037, 4.301], [3.791, 3.123, 4.701], [10.428, 8.826, 5.113], [6.399, 1.869, 9.449], [6.887, 8.352, 6.581], [3.138, 3.088, 9.422], [4.864, 0.494, 6.694], [3.325, 7.826, 4.87], [8.476, 0.625, 6.287], [4.394, 1.512, 1.448], [0.276, 6.19, 2.842], [2.843, 0.07, 3.896]]}}, "run_times": ["melt and quench on the learned potential PET-MAD-S 1.6 (with VASP's single points, to correct its pressure), 6 runs (98 to 103 atoms): 7,278 to 8,952 s each on 4 vCPUs (AMD EPYC).", "r²SCAN+rVV10 relaxation in VASP, 6 runs (98 to 103 atoms): 298 to 648 s each on 16 vCPUs (AMD EPYC, Intel Xeon).", "r²SCAN response to a field in VASP, 4 runs (98 to 101 atoms): 1,579 to 8,934 s each on 16 vCPUs (AMD EPYC).", "r²SCAN+rVV10 force constants in VASP, 4 runs (98 to 101 atoms): 487 to 763 s each on 16 vCPUs (AMD EPYC).", "r²SCAN+rVV10 elastic constants in VASP, 5 runs (98 to 103 atoms): 672 to 2,338 s each on 16 vCPUs (AMD EPYC, Intel Xeon).", "HSE06 levels in VASP, 4 runs (98 to 101 atoms): 197 to 285 s each on 16 vCPUs (AMD EPYC).", "r²SCAN optical spectrum in VASP, 4 runs (98 to 101 atoms): 592 to 653 s each on 16 vCPUs (AMD EPYC, Intel Xeon).", "r²SCAN+rVV10 elastic constants in VASP, with no result: 1,255 s on 16 vCPUs (AMD EPYC)."]}